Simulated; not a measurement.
{"formula": "MnAlGe", "space_group": "P4/nmm", "property": "pair of antisites", "of": {"defect": "Al and Ge on each other's sites", "charge": 0}, "method": {"name": "r²SCAN supercell, relaxed in a fixed cell", "program": "dft", "known_error": "It wasn't checked against measurement; in seven tests a larger cell changed it by up to 0.34 eV, and may change it by more where the two atoms aren't neighbours or leave their sites."}, "notes": ["Two nearby atoms of unlike elements, from among Al, Ge and Mn, were exchanged in a ferromagnetic supercell of 48 atoms that repeats every 9.8 Å, and all atoms were relaxed in the fixed cell.", "The remaining notes are on the crystal's structure and ground state.", "r²SCAN can give a metal moments that are too large, or that the real one lacks, and can choose the wrong order."], "structure": {"origin_choice": 2, "cell": {"a": 3.859, "c": 5.981}, "sites": [["Mn", "2a", 0.75, 0.25, 0], ["Al", "2c", 0.25, 0.25, 0.2997], ["Ge", "2c", 0.25, 0.25, 0.7182]], "relaxed_in": "r²SCAN", "starting_structure": "a measured one from the Crystallography Open Database"}, "values": {"energy_to_exchange_two_nearby_atoms_eV": 0.58}, "ground_state": {"method": "r²SCAN", "program": "dft", "energy_above_hull_meV_per_atom": 20, "magnetic_order": "ferromagnetic"}, "notes_on_the_results": {"notes": ["The cheapest pair is Al–Ge (2.50 Å), whose exchange takes 0.58 eV.", "The mean distance to the atoms that were nearest to each site goes from 2.66 to 2.67 Å with Ge on Al's site (4 Mn, 1 Al and 4 Ge, which end at 2.52 to 2.76 Å) and from 2.63 to 2.63 Å with Al on Ge's site (4 Mn, 1 Ge and 4 Al, which end at 2.52 to 2.74 Å).", "A learned potential (PET-OMat) gave DFT its first guesses, and found no other low minimum by pushing the atoms around this pair, leaving aside any in which it goes back. Also relaxed: Al–Ge (2.73 Å), 0.48 eV higher. That comparison is only on the relaxation's coarser k-points. Further pairs were relaxed only with that potential, which puts Al–Mn (2.63 Å) and Ge–Mn (2.56 Å) higher, though it can misrank them."]}, "run_times": {"this_property": ["The learned potential PET-OMat, relaxations of a supercell with an antisite pair (48 atoms, 4 defect positions): 23 s on 16 vCPUs (AMD EPYC).", "r²SCAN relaxation in a fixed cell, 3 runs (48 atoms, 3×3×3 k-mesh, spin-polarised): from 40 s (3 steps) to 78 s (4 steps) on 16 vCPUs (AMD EPYC), summing to 2.9 min.", "r²SCAN single point, 2 runs (6 atoms, spin-polarised): 8 s (216 k-points) and 21 s (1,536 k-points) on 4 vCPUs (Intel Xeon).", "r²SCAN single point (48 atoms, 192 k-points, spin-polarised): 2.3 min on 16 vCPUs (AMD EPYC).", "Together these used 91 vCPU-minutes.", "Its runs, timed or not, include those on the perfect crystal."]}}